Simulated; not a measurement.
{"formula": "CoPt3O6", "space_group": "Cmmm", "property": "lattice thermal conductivity", "of": {"temperature_K": 300}, "method": {"name": "the phonons' Boltzmann equation with three-phonon, four-phonon and isotope scattering but none by spins, and wave-like tunnelling between branches, on forces from r²SCAN+U", "program": "The DFT code, phono3py 4.13 and FourPhonon 1.3, with our own scripts for the force constants", "known_error": "In our test of r²SCAN near 300 K on 44 crystals that are bonded in three dimensions, it lay typically 13% above single crystals' measured values and 50% above polycrystals', and one in ten was off by a factor of 2. None of those was a metal or a magnet, or held hydrogen."}, "notes": ["The crystal is taken as perfectly ordered, and any mixing of its elements on one kind of site, as in a solid solution, would usually lower the conductivity, and greatly if their masses differ widely.", "The conductivity is a mean over directions, for the perfect lattice as it is at 0 K, whether or not that survives to this temperature.", "The force constants were fitted to the forces in 64 randomly displaced supercells, with Born charges found by perturbation theory with PBEsol+U, on the crystal as relaxed in that, with a U of 3.32 eV on Co.", "The forces are those of the antiferromagnetic state that was calculated, at 0 K. Heat that the spins carry is left out, and so is their scattering of phonons. That scattering would lower the lattice's part, above all where the spins are disordered. In our test at 300 K, MnF₂, MnO and MnTe, and NiO and Fe₂O₃ with a U, came out at 0.7 to 1.4 times their measured conductivities, but Cr₂O₃ at 3.4 times.", "The strongest bonds set the cubic forces' share, which says little of a loosely held atom.", "The carriers' medians are weighted by the heat that each mode carries, and that of the free path needn't be the product of the other two. These medians follow whichever modes still carry the heat, so more scattering can raise them.", "Branches are counted from the lowest at each wavevector.", "The phonons' mesh has 910 wavevectors, and a listed mode's share of the heat is that of all its equivalent wavevectors together. The modes nearest Γ also stand for the longer waves that the mesh misses, so their shares, and those of the lowest frequencies, depend on the mesh.", "Tunnelling between branches is in the conductivity, and is left out of the shares of the heat and of the medians.", "The grains' walls are taken to scatter every phonon. The values by axis within one grain have the bulk crystal's tunnelling.", "An element's sites are numbered in the order in which the structure lists them.", "The heat capacity and the diffusivity too are the vibrations' alone.", "Wavevectors q are in the reciprocal axes of the conventional cell. After ≡ comes the shortest equivalent one.", "The values leave out spin–orbit coupling.", "The remaining notes are on the crystal's structure and ground state.", "In our tests on oxides, the gap in r²SCAN with a U missed measured ones by 0.5 eV on average, and was about as often too wide as too narrow.", "r²SCAN+U can choose the wrong magnetic order, or give one to a crystal that really has none."], "values": {"conductivity_W_per_m_K": 30, "conductivity_by_axis_W_per_m_K": {"a": 27, "b": 22, "c": 39}, "isotopically_pure_conductivity_W_per_m_K": 30, "conductivity_in_100_nm_grains_W_per_m_K": 14, "conductivity_by_axis_within_one_100_nm_grain_W_per_m_K": {"a": 12, "b": 10, "c": 20}, "frequency_below_which_heat_is_carried_in_100_nm_grains_cm-1": {"50%": 114, "90%": 245}, "percent_of_heat_by_the_lowest_three_branches_in_100_nm_grains": 52, "lattice_thermal_diffusivity_mm2_per_s": 11, "isochoric_heat_capacity_MJ_per_m3_K": 2.7, "heat_carriers": {"median_free_path_nm": 120, "median_speed_km_per_s": 3.0, "median_lifetime_ps": 35, "percent_of_heat_capacity_that_carries_half_the_heat": 1.3}, "frequency_below_which_heat_is_carried_cm-1": {"50%": 75, "90%": 185}, "percent_of_heat_by_frequency_cm-1": {"0 to 25": 10, "25 to 50": 22, "50 to 75": 19, "75 to 100": 14, "100 to 125": 9, "125 to 150": 8, "150 to 175": 6, "175 to 200": 4, "200 to 225": 2, "225 to 250": 1, "over 250": 5}, "percent_of_heat_by_branch": {"1": 22, "2": 25, "3": 26, "4": 4, "5": 3, "6": 3, "7 to 30": 17}, "modes_that_carry_the_most_heat": [{"branch": 3, "at": "q = (0, 0, 1/13)", "equivalent_wavevectors": 2, "frequency_cm-1": 45, "speed_km_per_s": 5.4, "lifetime_ps": 240, "percent_of_heat": 4.0}, {"branch": 1, "at": "q = (1/7, 0, 0)", "equivalent_wavevectors": 2, "frequency_cm-1": 18, "speed_km_per_s": 2.7, "lifetime_ps": 1100, "percent_of_heat": 3.8}, {"branch": 2, "at": "q = (0, 0, 1/13)", "equivalent_wavevectors": 2, "frequency_cm-1": 21, "speed_km_per_s": 2.6, "lifetime_ps": 820, "percent_of_heat": 3.4}, {"branch": 3, "at": "q = (1/7, 0, 1/13)", "equivalent_wavevectors": 4, "frequency_cm-1": 56, "speed_km_per_s": 5.2, "lifetime_ps": 120, "percent_of_heat": 2.8}, {"branch": 3, "at": "q = (0, 1/5, 0)", "equivalent_wavevectors": 2, "frequency_cm-1": 39, "speed_km_per_s": 5.7, "lifetime_ps": 140, "percent_of_heat": 2.1}, {"branch": 1, "at": "q = (0, 1/5, 1/13)", "equivalent_wavevectors": 4, "frequency_cm-1": 32, "speed_km_per_s": 3.2, "lifetime_ps": 200, "percent_of_heat": 1.9}, {"branch": 2, "at": "q = (1/7, 1/5, 0)", "equivalent_wavevectors": 4, "frequency_cm-1": 29, "speed_km_per_s": 3.1, "lifetime_ps": 220, "percent_of_heat": 1.7}, {"branch": 3, "at": "q = (1/7, 1/5, 1/13)", "equivalent_wavevectors": 8, "frequency_cm-1": 67, "speed_km_per_s": 5.2, "lifetime_ps": 38, "percent_of_heat": 1.6}], "heat_capacity_weighted_anharmonic_linewidth_percent_of_frequency": 0.83, "cubic_forces_at_classical_thermal_displacements_percent_of_harmonic": 11, "four_phonon_percent_of_heat_carrying_phonons_scattering": 9, "tunnelling_percent_of_conductivity": 1}, "structure": {"cell": {"a": 7.067, "b": 9.928, "c": 3.187}, "sites": [["Co", "2a", 0, 0, 0], ["Pt", "2b", 0.5, 0, 0], ["Pt", "4f", 0.25, 0.25, 0.5], ["O", "4j", 0, 0.1482, 0.5], ["O", "8p", 0.2133, 0.3725, 0]], "relaxed_in": "r²SCAN+U (U = 2.3 eV on Co)", "starting_structure": "a calculated one from the Materials Project"}, "ground_state": {"method": "r²SCAN+U", "program": "dft", "energy_above_hull_meV_per_atom": 0, "magnetic_order": "antiferromagnetic"}, "notes_on_the_results": {"notes": ["The conductivity would be 14% higher without four-phonon scattering, and unchanged in the relaxation-time approximation.", "Our own correction for the longest sound waves, which phono3py's mesh samples poorly, gives 13% of the conductivity.", "By the fitted force constants, the lowest optical mode at Γ is 112 cm⁻¹, moving the atoms mostly along a, with 81% of its kinetic energy on Co and 18% on Pt (15% on Pt2); and the lowest mode of the waves that double the cell, at the zone-boundary point q = (1, 0, 0) ≡ (0, 1, 0), is 53 cm⁻¹, moving the atoms mostly along c, with 84% of its kinetic energy on Pt (84% on Pt2) and 16% on O (12% on O2).", "A separate calculation of its harmonic spectrum, by frozen waves, found no imaginary mode at its own wavevectors."]}, "run_times": {"this_property": ["Drawing of randomly displaced supercells: 2 s on 4 vCPUs (AMD EPYC).", "r²SCAN+U single point, 68 runs (spin-polarised): from 33 s (60 atoms, 9 k-points) to 3.0 min (100 atoms, 2×2×2 k-mesh) on 16 vCPUs, summing to 88 min.", "PBEsol+U single point, 4 runs (20 atoms, spin-polarised): from 7 s (3×3×3 k-mesh, light settings) to 15 s (48 k-points) on 4 vCPUs (AMD EPYC), summing to 43 s.", "PBEsol+U single point, 2 runs (20 atoms, spin-polarised): 11 s (192 k-points) and 14 s (6×6×6 k-mesh) on 16 vCPUs (AMD EPYC).", "PBEsol+U search for the lowest filling of the orbitals, 2 runs (20 atoms, 16 k-points, spin-polarised, light settings): 7 to 34 s each on 4 vCPUs (AMD EPYC).", "PBEsol+U relaxation (20 atoms, 75 k-points, spin-polarised, 6 steps): 16 s on 16 vCPUs (AMD EPYC).", "PBEsol+U single point with band energies, 2 runs (20 atoms, 192 k-points, spin-polarised): 12 s (bands at 19 k-points) and 22 s (bands at 103 k-points) on 16 vCPUs (AMD EPYC).", "PBEsol+U DFPT permittivity and Born charges with their ground state (20 atoms, 192 k-points, 8×8×8 k-mesh for the field's response in a reduced basis, spin-polarised): 9.2 min on 32 vCPUs (AMD EPYC).", "phono3py and FourPhonon, phonon Boltzmann transport with three-phonon scattering and randomly sampled four-phonon processes, after a fit of force constants to given forces (10 atoms, 910 three-phonon q-points): 2.6 min on 16 vCPUs (Intel Xeon).", "Together these used 29 vCPU-hours."]}}